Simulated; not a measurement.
{"formula": "Ag2MgGeTe4", "space_group": "I-42m", "property": "large polarons", "method": {"name": "r²SCAN+rVV10, by Fröhlich's model and Feynman's solution of it, from the band masses, the Born charges and the vibrations at Γ, with the response to a field in r²SCAN", "program": "dft", "known_error": "In our tests on six simple semiconductors and halides, the electrons' coupling lay within 20% of the value that follows from measurements in five (listed by Devreese, arXiv:cond-mat/0004497) and was half of it in CuCl (whose measured phonon we took from memory), and holes, edges of d or f bands and compounds of Pb, Bi or Po weren't tested."}, "notes": ["Spin–orbit coupling is left out. Where the edge is made of the p, d or f levels of Te, it can change a mass severalfold, and the other values change with the mass.", "Masses are in electron masses, at the polar phonons' energy from each band edge, and α is the Fröhlich coupling. The model leaves out short-range forces, which can trap a carrier whatever its α.", "Here k is in the reciprocal vectors of the cell that is given.", "The remaining notes are on the crystal's structure and ground state.", "The ground state's two gaps alone don't show whether spin–orbit coupling has inverted the bands.", "r²SCAN+rVV10 puts Cu's and Ag's filled d levels too high, so such a compound's gap is typically 0.6 to 1.1 eV too narrow, and can close.", "With spin–orbit coupling a gap in r²SCAN+rVV10 is usually too narrow, unless the bands are inverted, so it needn't be nearer the real one than the gap without."], "caution": "Some of these results are doubtful; see the notes after them.", "values": {"electron_frohlich_coupling": 0.112, "electron_polaron_binding_meV": 2.6, "electron_polaron_mass_m_e": 0.084, "hole_frohlich_coupling": 0.251, "hole_polaron_binding_meV": 5.9, "hole_polaron_mass_m_e": 0.47, "mean_longitudinal_polar_phonon_meV": 24}, "structure": {"cell": {"a": 6.314, "c": 12.623}, "sites": [["Ag", "4d", 0, 0.5, 0.25], ["Mg", "2a", 0, 0, 0], ["Ge", "2b", 0, 0, 0.5], ["Te", "8i", 0.2353, 0.2353, 0.3769]], "relaxed_in": "r²SCAN+rVV10", "starting_structure": "a calculated one, made by putting other elements into a structure from the Materials Project or the Crystallography Open Database and relaxing it with the learned potential PET-OMat"}, "ground_state": {"method": "r²SCAN+rVV10", "program": "dft", "energy_above_hull_meV_per_atom": 37, "magnetic_order": "none"}, "notes_on_the_results": {"notes": ["ε∞ is 10.22 and ε₀ is 12.2, and 1/ε∞ − 1/ε₀, as a mean over directions, is 0.0158. The longitudinal polar modes that screen most lie between 14 and 32 meV.", "Electrons, at Γ: the conductivity mass is 0.082, and α uses ⟨√m⟩² = 0.083. Summed over the polar modes, α is 0.11, and with a mean phonon of 24 meV the length √(ħ/2mω) is 44.3 Å. The polaron is bound by 2.6 meV, and its mass is 0.084. Another valley at the zone-boundary point k = (0.5, 0.5, 0), 0.11 eV further from the gap, is left out.", "Holes, at Γ: the conductivity mass is 0.45, and α uses ⟨√m⟩² = 0.40, over 2 bands. Summed over the polar modes, α is 0.25, and with a mean phonon of 24 meV the length √(ħ/2mω) is 20.0 Å. The polaron is bound by 5.9 meV, and its mass is 0.47. With the band's anisotropy, the coupling is taken to add to the polaron's mass as α = 0.28 would in a round band. By direction and band, the masses run from about 0.066 to 2.8 or more, so one mass stands for them only roughly.", "With so narrow a calculated gap, ε∞ and a light band's mass can be far off, and the polarons' values with them.", "Spin–orbit coupling more than halves the gap in r²SCAN+rVV10, so these values, which leave it out, may be far off."]}, "run_times": {"this_property": ["r²SCAN+rVV10 finite-difference Γ-point phonons with their ground state (8 atoms, 147 k-points): 73 s on 16 vCPUs (AMD EPYC).", "r²SCAN DFPT permittivity and Born charges with their ground state (8 atoms, 147 k-points, 147-point k-mesh for the density and further k-points of its own for the field's response): 37 s on 16 vCPUs (AMD EPYC).", "r²SCAN+rVV10 single point with band energies, 4 runs (8 atoms, 5×5×5 k-mesh): from 19 s to 22 s (both of those: bands at 4 k-points) on 4 vCPUs, summing to 83 s.", "Together these used 35 vCPU-minutes."]}}